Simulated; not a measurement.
{"formula": "VMn3Ru4", "space_group": "Pmmm", "property": "relaxed structure and formation energy", "method": {"name": "r²SCAN", "program": "dft", "known_error": "On magnetic metals in our tests, it missed measured formation enthalpies by 0.08 eV per atom and volumes by 2% on average. Its competing phases and elements may have used any of our builds. Put on one zero, their energies agreed within 0.13 meV per atom in nine of ten, but about one magnetic run in fifty ended in another state."}, "notes": ["A learned potential took the relaxation's first steps, and DFT finished it. No distortion of lower symmetry was looked for, except any that an order of spins or orbitals brings, so the crystal may be unstable against one.", "The hull is built from a list of measured and predicted phases of these elements, in the same method. Most of those were relaxed by a learned potential and then loosely by DFT, which in a few left the potential's cell as it was.", "In our tests the cohesive energies of 22 transition metals missed by 0.4 eV per atom on average, and a compound carries its elements' errors in proportion.", "The states at the Fermi level are averaged over about 0.1 eV.", "A label such as Mn1 counts that element's sites, in the structure's order.", "The formation energy is relative to bcc V, antiferromagnetic δ-Mn (lower in r²SCAN than its usual form) and hcp Ru.", "Our list of phases has no other structure of this formula, so none was compared.", "r²SCAN can give a metal moments that are too large, or that the real one lacks, and can choose the wrong order.", "r²SCAN's large moments on Mn made several metals' volumes over 5% too large in our tests."], "values": {"formation_energy_eV_per_atom": -0.211, "energy_above_hull_meV_per_atom": 0, "cohesive_energy_eV_per_atom": 5.15, "band_gap_eV": 0.0, "states_at_fermi_level_per_eV_per_atom": 0.52, "unenhanced_sommerfeld_coefficient_mJ_per_K2_per_mol_of_atoms": 1.21, "density_g_per_cm3": 9.57, "volume_Å3_per_atom": 13.45, "magnetic_order": "ferromagnetic", "kind_of_order_is_decided_in_this_method": true, "net_moment_μB_per_formula_unit": 10.31, "dimensions_of_bonding": 3, "is_polar": false, "nearest_neighbours_Å": {"V–Ru": 2.53, "Mn–Ru": 2.58}, "neighbours": {"V": "8 Ru (4 at 2.53 and 4 at 2.60 Å), 4 Mn at 3.00 Å and 2 V at 3.01 Å", "Mn1": "8 Ru (4 at 2.60 and 4 at 2.66 Å) and 6 Mn (4 at 2.97 and 2 at 3.01 Å)", "Mn2": "8 Ru (2 at 2.58, 4 at 2.60 and 2 at 2.61 Å), 4 Mn (2 at 2.97 and 2 at 3.01 Å) and 2 V at 3.00 Å", "Ru1": "4 V at 2.60 Å, 4 Mn at 2.61 Å and 6 Ru (4 at 2.94 and 2 at 3.01 Å)", "Ru2": "8 Mn (4 at 2.58 and 4 at 2.60 Å) and 6 Ru (2 at 3.01 and 4 at 3.04 Å)", "Ru3": "2 V at 2.53 Å, 6 Mn (4 at 2.60 and 2 at 2.66 Å) and 6 Ru (2 at 2.94, 2 at 3.01 and 2 at 3.04 Å)"}, "lowest_mixture_of_other_formulas": [{"formula": "MnRu", "space_group": "Pm-3m", "share_of_atoms": 0.5, "formation_energy_eV_per_atom": -0.122, "structure_is_by_analogy": true}, {"formula": "VMnRu2", "space_group": "Fm-3m", "share_of_atoms": 0.5, "formation_energy_eV_per_atom": -0.286, "structure_is_from": "the Materials Project"}], "energy_above_that_mixture_meV_per_atom": -7}, "structure": {"cell": {"a": 3.014, "b": 4.228, "c": 8.446}, "sites": [["V", "1a", 0, 0, 0], ["Mn", "1c", 0, 0, 0.5], ["Mn", "2r", 0, 0.5, 0.2524], ["Ru", "1f", 0.5, 0.5, 0], ["Ru", "1h", 0.5, 0.5, 0.5], ["Ru", "2s", 0.5, 0, 0.2411]], "relaxed_in": "r²SCAN", "before_relaxation": {"source": "a calculated one from the Alexandria database", "space_group": "Pmmm", "cell": {"a": 3.021, "b": 4.239, "c": 8.471}, "sites": [["V", "1a", 0, 0, 0], ["Mn", "1c", 0, 0, 0.5], ["Mn", "2r", 0, 0.5, 0.2516], ["Ru", "1f", 0.5, 0.5, 0], ["Ru", "1h", 0.5, 0.5, 0.5], ["Ru", "2s", 0.5, 0, 0.2447]]}}, "run_times": {"relaxation_and_ground_state": ["The learned potential PET-OMat, first guess at the structure, which DFT may not use (8 atoms): 11 s on 4 vCPUs (AMD EPYC).", "r²SCAN single point, 7 runs (8 atoms, spin-polarised): from 8 s (80 k-points) to 22 s (480 k-points, light settings) on 4 vCPUs (AMD EPYC), summing to 2.0 min.", "r²SCAN single point, 17 runs (spin-polarised): from 10 s (16 atoms, 240 k-points, light settings) to 35 s (16 atoms, 384 k-points) on 16 vCPUs (AMD EPYC), summing to 4.5 min.", "r²SCAN relaxation, 5 runs (spin-polarised): from 14 s (8 atoms, 378 k-points, 6 steps) to 32 s (16 atoms, 192 k-points, 5 steps) on 16 vCPUs (AMD EPYC), summing to 1.9 min.", "r²SCAN single point with band energies (8 atoms, 768 k-points, bands at 342 k-points, spin-polarised): 27 s on 16 vCPUs (AMD EPYC).", "Together these used 2.0 vCPU-hours."]}}